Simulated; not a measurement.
{"material": "amorphous SiO₂/largely crystalline HfO₂ with an oxide layer of 50% Mg and 50% Sm", "family": "dipole layers between amorphous silica and largely crystalline hafnia", "design": {"dopant": "Mg", "codopant": "Sm", "share": 50}, "added_cations_1e14_per_cm2": {"Mg": 3.63, "Sm": 3.63}, "method": "Learned potentials made this structure. NEP89 quenched the two films, and PET-MAD relaxed them, and then, with every mass set to 25 u, melted the middle of the stack at 5000 K, held it at 3200 K for 4.5 ps, cooled it to 1400 K in 9 ps and then to 100 K, and relaxed it. r²SCAN in our DFT code at 500 eV (PAW, Γ point, dipole correction) then relaxed it for up to 12 steps, towards 0.12 eV/Å. Atoms tagged 0 stayed where the potentials put them, and those tagged 2 moved as one body. The undoped stacks' and crystalline oxides' values were calculated beforehand in our DFT code, with the same PAW files. A threshold shift is the vacuum step of a blank, which is the same stack with a layer of HfO₂, less this stack's. The learned potential is poor for open 4f shells, so it melted Y in place of Sm, and only the DFT relaxation tells the two apart. There Sm is trivalent, with its 4f electrons held in the core, so their levels are left out of the gap.", "check_against_measurements": "This method missed its check: for six elements, differences between mean shifts were 0.32 V off, where 0.25 was allowed and predicting no change gives 0.44. That supports a large change's direction, and not its size. The other quantities are unchecked. No measured shift was compared for Sm.", "limits": "There is no silicon channel, gate metal or fixed charge, and the layer was put at the interface by hand. The potentials have no explicit long-range electrostatics. PET-MAD's energies favour large dipoles more than r²SCAN's do, so it probably exaggerates differences between layers. The slab's free faces can set its gap. The melt's height is fixed by an assumed volume for each oxide, which the added thickness mostly repeats.", "note": "This is one small glass. Its step scatters from glass to glass by 0.6 to 1.2 V, depending on the layer, so only the mean of many is a prediction. A state's shares are as our DFT code divides it among the atoms, and another division would give other shares.", "caution": "Some of these results are doubtful; see the notes after them.", "zero_of_the_shifts": "The blank only adds HfO₂ to HfO₂, which should shift nothing, yet its vacuum step lies 0.26 ± 0.05 V from that of the stack with no layer, for an unknown cause. So the zero of these shifts is unsure by about that much, and those from the blank were mostly more negative than the measured ones.", "threshold_shift_of_all_cells_V": {"mean": -0.436, "standard_error": 0.072, "cells": 128, "mean_from_the_stack_with_no_layer": -0.172}, "r2SCAN": {"vacuum_step_hafnia_less_silica_eV": -0.286, "slab_gap_eV": 4.037, "highest_filled_state_shares": {"O": 0.95, "Si": 0.0, "Hf": 0.03, "Sm": 0.01, "Mg": 0.01}, "lowest_empty_state_shares": {"O": 0.66, "Si": 0.27, "Hf": 0.01, "Sm": 0.02, "Mg": 0.04}, "threshold_shift_V": -1.504, "largest_force_left_eV_per_angstrom": 0.116, "dopants": {"Mg": {"effective_coordination_number": 4.89, "oxygen_bond_angstrom": 2.056, "share_of_its_oxygens_on_Si": 0.58, "share_of_its_oxygens_on_Hf": 0.53}, "Sm": {"effective_coordination_number": 5.14, "oxygen_bond_angstrom": 2.305, "share_of_its_oxygens_on_Si": 0.56, "share_of_its_oxygens_on_Hf": 0.5}}, "Si_O_Si_bridges": 40, "oxygens_on_one_Si": 16, "O_O_bonds": 0}, "structure_from_the_learned_potentials": {"cell_angstrom": [10.5, 10.5, 29.0], "elements": "O O Si O Si O Si O O O O Si O Si O O Si O O O O O O Si O O O O Si O O O Si Si Si O O Si O O Si O Si O O Si Si O O Si O Si Si O Si Si O O O O O O O O O O O Si O O Si Si Hf O O Hf O Hf Hf O O O O O O Hf O Hf O O O O O Hf Hf O Hf Hf O O Hf Hf O O Hf Hf Hf O O Hf O Hf O O O O O O Hf Hf O O O Hf O Hf O O O O O O O O O O O O Hf O O O Hf Hf O O O O O Sm Mg O Sm Sm Sm O Mg O O Mg O Mg", "tags": "111000110001001010101111110011110111101001001100010100001011100110110101222222112212222211212222122111211211212111222212121211211121111121121121111111111111111111", "positions_angstrom": [[6.861, 3.144, 10.879], [3.588, 5.731, 10.162], [7.716, 5.604, 13.839], [10.055, 2.446, 9.254], [4.059, 4.326, 6.304], [10.076, 6.903, 8.096], [1.346, 6.571, 13.691], [8.011, 0.884, 15.758], [9.13, 8.247, 6.217], [6.52, 6.773, 8.059], [8.006, 0.011, 6.149], [1.379, 1.69, 11.782], [5.602, 4.932, 6.238], [1.937, 6.441, 5.996], [1.28, 7.503, 10.057], [5.473, 0.71, 6.887], [5.02, 6.51, 10.76], [7.048, 4.171, 8.291], [4.718, 6.862, 12.257], [9.766, 10.467, 8.002], [9.031, 0.467, 10.494], [5.346, 7.865, 9.915], [1.792, 1.151, 10.304], [3.249, 1.563, 9.734], [3.461, 3.152, 9.965], [8.063, 6.615, 12.591], [3.003, 5.303, 5.458], [2.064, 6.485, 7.621], [9.353, 0.183, 12.053], [4.981, 4.25, 12.671], [1.291, 4.571, 9.675], [0.326, 6.426, 12.424], [3.913, 1.186, 6.731], [7.946, 8.086, 11.929], [7.341, 4.371, 9.923], [4.362, 10.273, 13.136], [1.021, 6.252, 15.23], [9.46, 9.825, 6.512], [6.34, 5.554, 10.443], [7.665, 1.368, 8.344], [1.809, 9.397, 6.254], [7.928, 7.924, 10.273], [6.841, 5.403, 7.236], [6.835, 9.361, 8.263], [6.888, 9.01, 12.64], [10.396, 3.698, 10.184], [6.793, 7.977, 9.118], [0.389, 10.054, 5.728], [3.007, 0.001, 6.021], [4.273, 1.112, 12.31], [3.948, 2.685, 6.012], [2.972, 4.505, 9.27], [1.074, 7.456, 8.457], [0.328, 6.162, 5.691], [9.141, 1.09, 9.018], [9.542, 6.713, 6.569], [2.793, 1.84, 12.59], [3.537, 4.511, 7.785], [4.373, 0.897, 10.683], [5.685, 1.856, 12.818], [9.0, 4.562, 10.199], [3.166, 1.264, 8.176], [1.465, 8.93, 7.816], [9.765, 1.138, 17.656], [9.381, 8.999, 12.13], [2.218, 7.992, 5.492], [0.457, 0.487, 12.369], [6.27, 3.369, 12.402], [8.254, 5.712, 6.456], [0.49, 3.073, 11.599], [6.946, 0.243, 7.393], [2.237, 1.358, 16.18], [9.723, 8.797, 23.104], [2.719, 2.3, 21.536], [7.968, 4.704, 23.531], [7.971, 0.889, 22.016], [9.717, 2.302, 21.533], [4.47, 0.889, 22.019], [4.38, 5.687, 13.973], [7.98, 1.046, 19.962], [2.719, 7.547, 21.519], [0.971, 9.941, 23.536], [8.353, 3.479, 19.141], [7.974, 9.946, 23.537], [9.721, 5.02, 21.716], [6.221, 8.798, 23.108], [6.219, 10.274, 21.727], [0.972, 6.135, 21.999], [2.86, 3.77, 18.078], [3.996, 4.813, 15.799], [4.467, 9.945, 23.542], [0.978, 0.992, 19.932], [9.726, 7.548, 21.517], [2.721, 3.553, 23.117], [6.22, 3.556, 23.112], [7.968, 2.26, 23.488], [4.318, 5.167, 17.745], [9.719, 3.554, 23.115], [9.722, 10.274, 21.721], [4.152, 7.462, 15.058], [4.613, 0.099, 17.566], [5.927, 7.789, 16.008], [4.472, 2.258, 23.492], [5.516, 3.964, 18.782], [6.478, 7.477, 19.321], [0.971, 0.888, 22.015], [9.774, 7.95, 19.359], [0.74, 6.298, 19.886], [0.97, 7.499, 23.475], [7.99, 10.109, 17.311], [0.971, 4.698, 23.533], [2.64, 7.59, 19.271], [8.84, 5.553, 14.951], [4.432, 1.373, 19.679], [6.221, 5.021, 21.711], [7.973, 7.505, 23.47], [6.216, 2.3, 21.532], [2.722, 5.018, 21.719], [2.475, 2.405, 19.418], [7.971, 6.138, 21.997], [2.634, 6.354, 17.76], [4.472, 4.702, 23.533], [8.062, 6.271, 19.871], [2.72, 8.796, 23.107], [3.799, 1.144, 15.837], [9.808, 4.914, 18.962], [0.966, 2.255, 23.489], [6.154, 8.99, 17.847], [9.753, 9.082, 17.419], [6.004, 6.473, 17.54], [6.223, 7.551, 21.518], [8.452, 0.942, 13.075], [1.702, 8.185, 13.492], [1.491, 10.433, 15.825], [3.552, 9.088, 18.294], [0.645, 3.486, 19.594], [4.474, 7.504, 23.47], [4.521, 6.616, 19.779], [6.38, 2.373, 19.395], [2.72, 10.272, 21.723], [9.581, 6.603, 17.871], [5.233, 9.71, 15.726], [4.471, 6.137, 21.998], [9.71, 1.964, 19.481], [2.519, 5.571, 13.146], [10.259, 4.169, 17.165], [1.362, 2.625, 15.703], [8.008, 8.873, 19.392], [6.373, 1.09, 17.85], [3.177, 9.378, 14.675], [1.8, 5.891, 11.235], [7.762, 8.634, 15.695], [6.699, 0.078, 14.088], [9.668, 7.319, 15.922], [9.612, 2.5, 15.947], [6.362, 6.201, 14.559], [1.694, 4.654, 16.513], [2.386, 1.114, 17.831], [7.469, 4.045, 13.296], [0.654, 8.294, 11.774], [1.047, 8.851, 19.284], [0.861, 10.22, 17.87]]}, "structure_after_r2SCAN": {"cell_angstrom": [10.5, 10.5, 29.0], "elements": "O O Si O Si O Si O O O O Si O Si O O Si O O O O O O Si O O O O Si O O O Si Si Si O O Si O O Si O Si O O Si Si O O Si O Si Si O Si Si O O O O O O O O O O O Si O O Si Si Hf O O Hf O Hf Hf O O O O O O Hf O Hf O O O O O Hf Hf O Hf Hf O O Hf Hf O O Hf Hf Hf O O Hf O Hf O O O O O O Hf Hf O O O Hf O Hf O O O O O O O O O O O O Hf O O O Hf Hf O O O O O Sm Mg O Sm Sm Sm O Mg O O Mg O Mg", "tags": "111000110001001010101111110011110111101001001100010100001011100110110101222222112212222211212222122111211211212111222212121211211121111121121121111111111111111111", "positions_angstrom": [[6.78, 3.092, 10.809], [3.587, 5.73, 10.084], [7.563, 5.522, 13.808], [10.055, 2.446, 9.254], [4.059, 4.326, 6.304], [10.076, 6.903, 8.096], [1.126, 6.318, 13.582], [7.684, 0.811, 15.741], [9.13, 8.247, 6.217], [6.52, 6.773, 8.059], [8.006, 0.011, 6.149], [1.303, 1.674, 11.763], [5.602, 4.932, 6.238], [1.937, 6.441, 5.996], [1.284, 7.502, 10.046], [5.473, 0.71, 6.887], [4.989, 6.499, 10.748], [7.048, 4.171, 8.291], [4.564, 6.824, 12.22], [9.766, 10.467, 8.002], [8.996, 0.457, 10.494], [5.356, 7.855, 9.919], [1.717, 1.178, 10.268], [3.191, 1.558, 9.729], [3.445, 3.139, 9.959], [7.985, 6.607, 12.631], [3.003, 5.303, 5.458], [2.064, 6.485, 7.621], [9.292, 0.166, 12.066], [4.851, 4.196, 12.541], [1.276, 4.547, 9.653], [0.212, 6.188, 12.228], [3.913, 1.186, 6.731], [7.866, 8.042, 11.886], [7.306, 4.351, 9.924], [4.202, 10.199, 13.05], [0.789, 5.931, 15.089], [9.46, 9.825, 6.512], [6.317, 5.538, 10.458], [7.665, 1.368, 8.344], [1.809, 9.397, 6.254], [7.96, 7.855, 10.233], [6.841, 5.403, 7.236], [6.835, 9.361, 8.263], [6.738, 8.967, 12.439], [10.367, 3.706, 10.199], [6.793, 7.977, 9.118], [0.389, 10.054, 5.728], [3.007, 0.001, 6.021], [4.164, 1.061, 12.269], [3.948, 2.685, 6.012], [2.951, 4.48, 9.257], [1.074, 7.456, 8.457], [0.328, 6.162, 5.691], [9.141, 1.09, 9.018], [9.542, 6.713, 6.569], [2.718, 1.831, 12.555], [3.537, 4.511, 7.785], [4.293, 0.844, 10.65], [5.569, 1.811, 12.756], [8.952, 4.536, 10.205], [3.166, 1.264, 8.176], [1.465, 8.93, 7.816], [9.46, 1.043, 17.519], [9.277, 8.975, 12.145], [2.218, 7.992, 5.492], [0.403, 0.459, 12.351], [6.14, 3.312, 12.312], [8.254, 5.712, 6.456], [0.419, 3.056, 11.612], [6.946, 0.243, 7.393], [1.895, 1.192, 16.062], [9.396, 8.606, 22.966], [2.392, 2.108, 21.397], [7.641, 4.512, 23.393], [7.645, 0.698, 21.878], [9.39, 2.111, 21.394], [4.143, 0.698, 21.881], [4.226, 5.551, 13.937], [7.675, 0.856, 19.794], [2.393, 7.356, 21.381], [0.644, 9.75, 23.398], [8.014, 3.333, 18.997], [7.647, 9.755, 23.399], [9.394, 4.829, 21.578], [5.895, 8.607, 22.97], [5.893, 10.083, 21.589], [0.646, 5.944, 21.861], [2.566, 3.629, 17.961], [3.818, 4.644, 15.696], [4.141, 9.754, 23.404], [0.645, 0.833, 19.779], [9.399, 7.357, 21.378], [2.395, 3.362, 22.979], [5.894, 3.365, 22.974], [7.642, 2.069, 23.35], [4.03, 5.036, 17.654], [9.392, 3.363, 22.976], [9.396, 10.083, 21.582], [3.949, 7.301, 15.001], [4.277, -0.02, 17.511], [5.693, 7.692, 15.969], [4.146, 2.067, 23.354], [5.177, 3.812, 18.704], [6.18, 7.317, 19.227], [0.644, 0.697, 21.876], [9.472, 7.802, 19.26], [0.425, 6.132, 19.748], [0.644, 7.308, 23.337], [7.689, 10.058, 17.294], [0.644, 4.506, 23.394], [2.321, 7.415, 19.136], [8.657, 5.38, 14.933], [4.111, 1.185, 19.53], [5.894, 4.83, 21.573], [7.647, 7.314, 23.332], [5.889, 2.109, 21.394], [2.396, 4.827, 21.58], [2.141, 2.274, 19.298], [7.645, 5.947, 21.859], [2.314, 6.2, 17.606], [4.146, 4.511, 23.395], [7.754, 6.09, 19.731], [2.394, 8.605, 22.969], [3.458, 0.948, 15.722], [9.49, 4.779, 18.823], [0.64, 2.064, 23.351], [5.847, 8.87, 17.8], [9.446, 9.003, 17.413], [5.728, 6.328, 17.451], [5.896, 7.36, 21.38], [8.417, 0.92, 13.12], [1.356, 7.966, 13.493], [1.133, 10.275, 15.735], [3.217, 8.923, 18.128], [0.331, 3.344, 19.486], [4.148, 7.313, 23.332], [4.185, 6.429, 19.638], [6.081, 2.233, 19.277], [2.394, 10.081, 21.585], [9.302, 6.482, 17.732], [4.98, 9.585, 15.666], [4.145, 5.946, 21.86], [9.388, 1.834, 19.333], [2.403, 5.454, 13.052], [10.003, 4.025, 17.074], [1.096, 2.483, 15.535], [7.695, 8.687, 19.339], [6.04, 0.981, 17.725], [2.924, 9.254, 14.588], [1.882, 5.918, 11.175], [7.5, 8.572, 15.618], [6.49, -0.048, 14.049], [9.535, 7.326, 15.786], [9.274, 2.474, 15.678], [6.194, 6.098, 14.491], [1.418, 4.469, 16.414], [2.062, 1.0, 17.709], [7.331, 3.98, 13.216], [0.445, 8.109, 11.725], [0.756, 8.684, 19.202], [0.55, 10.129, 17.85]]}, "notes_on_the_results": {"known_limit": "Where our DFT code holds a lanthanide's 4f shell in the core, it uses pslibrary's PAW files with an added f projector. That projector was set by agreement with VASP, so a repeat in VASP isn't wholly independent. "}, "run_times": ["melt and quench of 2 cells with the learned potential PET-MAD, 64 runs (162 atoms): 2,073 to 5,385 s each on 4 vCPUs (AMD EPYC, Intel Xeon).", "r²SCAN relaxation in our DFT code, 128 runs (162 atoms): 126 to 837 s each on 16 vCPUs (AMD EPYC, Intel Xeon).", "HSE06 single point in our DFT code, 4 runs (162 atoms): 454 to 574 s each on 16 vCPUs (AMD EPYC)."]}